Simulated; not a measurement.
{"formula": "TiHSeCl", "space_group": "R3m", "property": "orbital make-up of the electronic states", "method": {"name": "r²SCAN+rVV10, with Löwdin's projections of the states", "program": "our DFT code", "known_error": "In our tests on 61 crystals, our DFT code and VASP agreed within 0.05 eV on a centre and 1 point on a share nine times in ten, but another choice of orbitals often changes a share by 10 to 60% of itself, and typically moves a centre by 0.1 eV, or by 0.3 for an early metal's d and 0.7 for a metal's p."}, "notes": ["Our DFT code projects the states on free atoms' orbitals, made orthogonal by Löwdin's method, and our own script averages over energy, so counts and shares are approximate.", "A shell's centre is the mean energy of the middle 80% of its filled states, over all its element's atoms, and its marks are the means around their 10% and 90% points. Its count includes its share of the bonds, so a formally empty shell has one too.", "Energies are from the valence-band top, and states are counted down to −12 eV, or −17 for Ti 3d, Se 4p and Cl 3p. A shell may have gaps between its marks, so its centre is a mean and needn't be a level. Weight in a distant band can pull a mark far out, and the centre too.", "The shares of the highest filled and the lowest empty state are means over any states that are degenerate with them. Those within 0.3 eV can differ, since a flatter band nearby can outweigh that state.", "The rest of the states lies in shells that aren't named, such as most elements' outer s, or in no orbital, as between the atoms. Most metals' empty p shells aren't projected on, so their neighbours' counts and shares take in part of that weight.", "These states are calculated without spin–orbit coupling, which would split Se 4p.", "The remaining notes are on the crystal's structure and ground state.", "The gap in r²SCAN+rVV10 is typically 20 to 30% too narrow, by our tests."], "values": {"filled_shells": {"Ti 3d": {"electrons_per_atom": 2.8, "centre_eV": -2.93, "lower_mark_eV": -7.4, "upper_mark_eV": -0.8}, "H 1s": {"electrons_per_atom": 1.1, "centre_eV": -5.28, "lower_mark_eV": -6.9, "upper_mark_eV": -2.0}, "Se 4p": {"electrons_per_atom": 4.3, "centre_eV": -2.32, "lower_mark_eV": -5.2, "upper_mark_eV": -0.8}, "Cl 3p": {"electrons_per_atom": 5.3, "centre_eV": -4.48, "lower_mark_eV": -6.4, "upper_mark_eV": -2.9}}, "shares_within_0.3_eV_of_the_valence_band_top_percent": {"Se 4p": 54, "Ti 3d": 34, "H 1s": 6, "Cl 3p": 3, "the rest": 2}, "shares_within_0.3_eV_of_the_conduction_band_bottom_percent": {"Ti 3d": 80, "Cl 3p": 10, "Se 4p": 6, "the rest": 3}, "shares_of_the_highest_filled_state_percent": {"Se 4p": 49, "Ti 3d": 37, "H 1s": 7, "Cl 3p": 5, "the rest": 2}, "shares_of_the_lowest_empty_state_percent": {"Ti 3d": 78, "Se 4p": 9, "Cl 3p": 9, "the rest": 4}}, "structure": {"cell": {"a": 3.324, "c": 19.735}, "sites": [["Ti", "3a", 0, 0, 0], ["H", "3a", 0, 0, 0.3321], ["Se", "3a", 0, 0, 0.5804], ["Cl", "3a", 0, 0, 0.7516]], "relaxed_in": "r²SCAN+rVV10", "starting_structure": "a calculated one from the Alexandria database"}, "ground_state": {"method": "r²SCAN+rVV10", "program": "our DFT code", "energy_above_hull_meV_per_atom": 21, "magnetic_order": "none"}, "run_times": {"this_property": ["Our DFT code, r²SCAN+rVV10 single point with density of states (4 atoms, 9×9×9 k-mesh, 19×19×19 k-mesh for the density of states): 17 s on 16 vCPUs (Intel Xeon)."]}}